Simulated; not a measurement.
{"formula": "Rb2Li2GeO4", "space_group": "P-1", "property": "spin–orbit splittings at the band edges", "method": {"name": "r²SCAN with spin–orbit coupling", "program": "dft", "known_error": "In our tests on 11 semiconductors with no atom heavier than tellurium, r²SCAN's split-off energies were typically 5% under the measured ones (in Carrier and Wei, arXiv:cond-mat/0403409), while its gaps are usually too narrow, and its spin splittings have had only one test against measurement (Sakano et al., arXiv:1205.3005)."}, "notes": ["The bands, and so the gap, were made self-consistent with spin–orbit coupling, with no atom moved.", "The crystal has an inversion, which with time reversal keeps every level twofold, so no band's spins are split.", "Coordinates of k are in the reciprocal axes of the conventional cell.", "The remaining notes are on the crystal's structure and ground state.", "The gap in r²SCAN is typically 20 to 30% too narrow, by our tests."], "values": {"r²SCAN_gap_without_the_coupling_eV": 4.28, "r²SCAN_gap_with_the_coupling_eV": 4.28, "valence_top_at": "zone-boundary point k = (0, 0, 0.5)", "conduction_bottom_at": "Γ", "valence_spin_splitting_meV": 0, "valence_spin_splitting_coefficient_α_eV_Å": 0, "conduction_spin_splitting_meV": 0, "conduction_spin_splitting_coefficient_α_eV_Å": 0}, "structure": {"cell": {"a": 5.596, "b": 5.727, "c": 8.802, "alpha": 83.55, "beta": 74.19, "gamma": 85.35}, "sites": [["Rb", "2i", 0.0275, 0.1505, 0.2695], ["Rb", "2i", 0.2867, 0.7236, 0.0217], ["Li", "2i", 0.195, 0.5898, 0.4203], ["Li", "2i", 0.4273, 0.1836, 0.4392], ["Ge", "2i", 0.3556, 0.3148, 0.7235], ["O", "2i", 0.1327, 0.3595, 0.6103], ["O", "2i", 0.2285, 0.2015, 0.9179], ["O", "2i", 0.401, 0.8673, 0.3916], ["O", "2i", 0.4874, 0.4284, 0.2779]], "relaxed_in": "r²SCAN", "starting_structure": "a calculated one from the Materials Project"}, "ground_state": {"method": "r²SCAN", "program": "dft", "energy_above_hull_meV_per_atom": 0, "magnetic_order": "none"}, "notes_on_the_results": {"notes": ["Without the coupling, neither edge is a threefold level that lies clear of the other bands, so no split-off energy is given."]}, "run_times": {"this_property": ["r²SCAN+SOC single point with band energies (18 atoms, 36 k-points, with a search for the band edges over many further k-points): 21 s on 16 vCPUs (AMD EPYC)."]}}